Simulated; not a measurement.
{"formula": "C5H10CuO6", "space_group": "P2_1", "property": "band gap", "method": {"name": "HSE06, without phonons or spin–orbit coupling", "program": "dft", "known_error": "In our tests on nine magnetic oxides of copper, HSE06's gap was always wider than the measured one, by 1.4 eV on average."}, "notes": ["The least direct gap is taken within one spin.", "Excitations within a partly filled d shell can absorb light far below this gap.", "Coordinates of k are in the reciprocal axes of the conventional cell.", "The remaining notes are on the crystal's structure and ground state.", "r²SCAN binds monovalent Cu in oxides too weakly against divalent Cu and the metal, by about 0.1 eV for each Cu atom in our test against measurement. So it makes Cu₂O unstable against CuO and Cu, though the real one is stable.", "r²SCAN+rVV10 can choose the wrong magnetic order, or give one to a crystal that really has none."], "caution": "The crystal's structure or ground state is in some doubt; see the notes after the results.", "values": {"band_gap_eV": 4.09, "gap_type": "between opposite spins", "valence_top_at": "Γ", "conduction_bottom_at": "zone-boundary point k = (0.5, 0, −0.5)", "least_direct_gap_eV": 4.87, "least_direct_gap_at": "zone-boundary point k = (0.5, 0, −0.5)", "sizes_of_the_largest_moments_within_atomic_spheres_μB": {"Cu": 0.77}}, "structure": {"cell": {"a": 7.053, "b": 5.501, "c": 9.532, "beta": 102.99}, "sites": [["Cu", "2a", 0.2146, -0.0165, 0.3969], ["H", "2a", -0.0247, 0.6783, 0.9037], ["H", "2a", 0.0605, 0.6845, 0.1395], ["H", "2a", 0.2333, 0.162, 0.0828], ["H", "2a", 0.1947, 0.5189, 0.2498], ["H", "2a", 0.2255, 0.2055, 0.793], ["H", "2a", 0.2877, 0.22, 0.6239], ["H", "2a", 0.2642, 0.8301, 0.9391], ["H", "2a", 0.3661, 0.5638, 0.8824], ["H", "2a", 0.4745, 0.1983, 0.7818], ["H", "2a", 0.488, 0.3251, 0.0648], ["C", "2a", 0.1172, 0.7786, 0.6445], ["C", "2a", 0.3201, 0.8591, 0.7268], ["C", "2a", 0.3272, 0.1396, 0.7309], ["C", "2a", 0.3684, 0.7613, 0.8799], ["C", "2a", 0.4667, 0.7715, 0.6403], ["O", "2a", 0.0147, 0.6564, 0.7129], ["O", "2a", 0.0557, 0.8337, 0.5146], ["O", "2a", 0.1057, 0.2082, 0.028], ["O", "2a", 0.1657, 0.6875, 0.2263], ["O", "2a", 0.3825, 0.1619, 0.2916], ["O", "2a", 0.4387, 0.8138, 0.5077]], "relaxed_in": "r²SCAN+rVV10", "starting_structure": "a measured one from the Crystallography Open Database"}, "ground_state": {"method": "r²SCAN+rVV10", "program": "dft", "energy_above_hull_meV_per_atom": 119, "band_gap_eV": 1.77, "magnetic_order": "ferromagnetic", "kind_of_order_is_decided_in_this_method": false}, "notes_on_the_results": {"notes": ["The valence top is in the majority spin, and the conduction bottom in the other.", "The remaining notes are on the crystal's structure and ground state.", "Its volume ends 5% smaller than in the measured structure from which it began. The calculation leaves out thermal and zero-point expansion.", "The magnetic order is undecided, since the lowest states are too close to rank with confidence."]}, "run_times": {"this_property": ["HSE06 single point with band energies (44 atoms, 24 k-points, bands at 5 k-points, spin-polarised): 2.3 min on 16 vCPUs (AMD EPYC)."]}}